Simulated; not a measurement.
{"fragment": "CH3N(CH2)CH3", "formula": "C3H8N", "face": "Pt(111)", "about": "Part of a network of reactions for the thermal atomic layer deposition of Pt on itself. The slab was cut from the crystal at rev-vdW-DF2's lattice (a = 3.954 Å), and is 6.8 Å thick, with its lowest 50% of atoms held. In rev-vdW-DF2's tests of this slab with Cl, CO and an adatom, a finer k-mesh than the energies' moved an energy of adsorption by up to 0.02 eV (1.5%), a wider cell (where the site was the same) by 0.03 eV (1.7%), and more held layers by 0.04 eV (2.7%), where the percentages are of those energies' mean size.", "method": "Plane-wave PAW DFT. rev-vdW-DF2 made the structures and vibrations, from starts that learned potentials proposed, and r²SCAN+rVV10, optB88-vdW and RPBE are single points on those structures. optB88-vdW is close kin to rev-vdW-DF2, so their agreement shows little, and RPBE has no dispersion, so it binds large fragments too weakly. A star marks what is adsorbed. Each fragment is alone in its cell on a clean face, where a film that grows is crowded and rough. Energies are electronic, with no zero-point energy unless they say so. The slab is Pt76, with its lowest 38 atoms held, in a cell of 1.29 nm² by 25 Å, with a dipole correction. Its k-mesh is 2×2 shifted for structures and 3×3 shifted for energies, which are extrapolated from a Gaussian smearing of 0.2 eV. Each energy had a search for lower electronic states. rev-vdW-DF2's also tested for a magnet, and the other methods have spin only where it found one. Free molecules and solids were relaxed in rev-vdW-DF2 too, in cells and meshes of their own, and each method has one cutoff for them and the slab. Atoms count as bonded within 1.22 times the sum of their covalent radii plus 0.1 Å, and hollows of different stacking aren't told apart. Wavenumbers are with the slab held still, so by the reduced mass the stretch of a bond to one of its atoms is too low, by up to about half where that atom is much the lighter.", "search": "The learned potential PET-MAD relaxed 112 starts, which were made by docking it at random sites. It then tried 64 changes to the lowest. Another learned potential relaxed 144 more starts. DFT relaxed 2 of the proposed structures.", "known_errors": ["Against 9 binding energies of H, O and small molecules on Ru, Rh and Ir, derived from measurements, the mean absolute error was 0.33 eV (29% of the mean size) in rev-vdW-DF2, 0.49 (43%) in r²SCAN+rVV10, 0.33 (29%) in optB88-vdW and 0.29 (25%) in RPBE. In rev-vdW-DF2, all of them were too strong. RPBE's error is mostly that of NH₃ and two alkanes, which it binds too weakly or not at all. In rev-vdW-DF2, 7 differences between them of over 0.2 eV (0.61 on average) were 25% off, and 100% had the right sign. So rev-vdW-DF2 missed our pass mark (0.2 eV and 25%, with differences under 50% off and 85% right in sign). Trends between faces are barely tested. No measured case had a halogen, a precursor or a large ligand, or was on Mo or a compound.", "A random 75 early fragments were searched again, about three times as hard and from another seed. In rev-vdW-DF2 that found a state over 0.1 eV lower (3% of a mean formation energy) in 6 of them, by at most 0.8 eV. The larger ones among them had had about 50 to 65 starts on PET-MAD, where later ones have 112."], "formation_energy_eV": {"reaction": "3 CH4(g) + NH3(g) → CH3N(CH2)CH3* + 3.5 H2(g)", "rev-vdW-DF2": 1.5, "r²SCAN+rVV10": 1.55, "optB88-vdW": 1.47, "RPBE": 3.31, "range": "1.84 eV, 94% of their mean size (0.08 eV without RPBE)", "signs": "agree"}, "in_rev-vdW-DF2": {"bonded": "C to 1 Pt; N to 1 Pt", "bonds_to_the_slab_Å": {"C1–Pt(s)": [2.06], "N4–Pt(s)": [2.18]}, "own_bonds_Å": {"C1–N4": 1.49, "N4–C5": 1.49, "N4–C9": 1.49}, "bader_charge_e": 0.22, "bader_charges_e": {"C1": 0.2, "N4": -0.87, "C5": 0.28, "C9": 0.28}, "work_function_eV": {"clean": 5.95, "with_it": 4.82}, "d_band_centre_of_the_bonded_atoms_when_clean_eV": -2.18, "largest_move_of_a_slab_atom_Å": 0.17, "wavenumbers_cm-1": "71 106 129 236 237 293 318 399 427 449 616 716 771 929 972 1067 1081 1112 1156 1211 1235 1376 1392 1411 1414 1421 1434 1439 2910 2912 2964 2985 2986 3034 3037 3042", "poses_and_their_eV_above_it_on_the_structures_mesh": [["C to 1 Pt; N to 1 Pt", 0.0], ["C to 1 Pt", 0.15]], "structure_Å": "C1 0.00 0.00 2.12; H2 -0.86 0.51 2.57; H3 0.20 -0.97 2.60; N4 1.21 0.87 2.22; C5 2.32 0.18 2.93; H6 2.52 -0.79 2.44; H7 3.22 0.79 2.87; H8 2.03 0.02 3.98; C9 0.91 2.14 2.92; H10 0.07 2.64 2.43; H11 0.66 1.92 3.97; H12 1.79 2.80 2.88; Pt(s) -0.49 -0.40 0.16; Pt(s) 1.73 1.23 0.13"}, "run_times": ["a search for a fragment's poses with the learned potential PET-MAD (88 atoms): 624 s on 16 vCPUs (AMD EPYC).", "relaxations with a learned potential, and not DFT (88 atoms): 12 s on one shared H100.", "rev-vdW-DF2 relaxation of a slab, 3 runs (76 to 88 atoms): 85 to 225 s each on 16 vCPUs (AMD EPYC, Intel Xeon).", "rev-vdW-DF2 single point on a slab, with a search for lower electronic states, 3 runs (76 to 88 atoms): 26 to 648 s each on 16 vCPUs (AMD EPYC).", "r²SCAN+rVV10 single point on a slab, with a search for lower electronic states, 2 runs (76 to 88 atoms): 201 to 802 s each on 16 vCPUs (AMD EPYC).", "optB88-vdW single point on a slab, with a search for lower electronic states, 2 runs (76 to 88 atoms): 106 to 127 s each on 16 vCPUs (AMD EPYC).", "RPBE single point on a slab, with a search for lower electronic states, 2 runs (76 to 88 atoms): 54 to 88 s each on 16 vCPUs (AMD EPYC, Intel Xeon).", "rev-vdW-DF2 force constants of an adsorbate by finite differences in the DFT code, 2 runs (88 atoms): 1,132 to 2,593 s each on 16 vCPUs (AMD EPYC, Intel Xeon)."]}